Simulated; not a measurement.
{"formula": "Zr2GaC", "space_group": "R3m", "property": "Bader charges", "method": {"name": "r²SCAN, with Bader's analysis of the density", "program": "our DFT code", "known_error": "In our tests on over 100 crystals, our DFT code's and VASP's mean charges of an element differed by 0.01 e in the median, and by about 0.3 e at most, in perchlorates, where our DFT code's match a calculation with all the electrons."}, "notes": ["Sites are numbered by element in the order of the structure's list, and are given only where an element's atoms differ by 0.05 e or more.", "A Bader charge is not an oxidation state: in a salt it's usually smaller, and in an alloy it also counts how the atoms share the space.", "Our own script averages the atoms' charges, and gives any maximum of the density on a bond between two like atoms of a non-metal or metalloid to those atoms.", "Electrons between the atoms, as in an electride, count as an atom's unless the density has a maximum there."], "caution": "The crystal's structure or ground state is in some doubt; see the notes after the results.", "values": {"mean_charges_e": {"Zr": 1.61, "Ga": -1.03, "C": -2.19}, "charges_of_unlike_sites_e": {"Zr1": 1.66, "Zr2": 1.56}, "mean_basin_volumes_Å3": {"Zr": 14.4, "Ga": 25.1, "C": 14.4}}, "structure": {"cell": {"a": 3.317, "c": 21.455}, "sites": [["Zr", "3a", 0, 0, 0], ["Zr", "3a", 0, 0, 0.2152], ["Ga", "3a", 0, 0, 0.441], ["C", "3a", 0, 0, 0.6091]], "relaxed_in": "r²SCAN", "starting_structure": "a calculated one from the Alexandria database"}, "ground_state": {"method": "r²SCAN", "program": "our DFT code", "energy_above_hull_meV_per_atom": 71, "magnetic_order": "none"}, "notes_on_the_results": {"notes": ["The remaining notes are on the crystal's structure and ground state.", "Another structure of this formula, one built by analogy in space group P6_3/mmc, lies 33 meV per atom below the crystal."]}, "run_times": {"this_property": ["Our DFT code, r²SCAN single point with Bader charges (4 atoms, 3,200 k-points): 25 s on 4 vCPUs (AMD EPYC)."]}}